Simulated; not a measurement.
{"formula": "Ti6C3P", "space_group": "P2_1/m", "property": "electric field gradients and quadrupole couplings", "method": {"name": "r²SCAN", "program": "dft", "known_error": "In our tests on 74 crystals, none a known magnet or with a U, 83 quadrupole couplings lay typically 10% from the measured ones, but small ones can be far off, and in four salts with nearly degenerate d orbitals Fe's Mössbauer splittings were mostly 1.6 to 3 times too large."}, "notes": ["The gradients are for atoms at rest. Vzz is the tensor's principal value of largest size. A coupling is the size of eQVzz/h, for the isotope's tabulated quadrupole moment Q (Stone, IAEA, INDC(NDS)-0833, 2021). A site's number counts its element's sites in the structure's order.", "The gradients are those of the magnetic state, whose order, uneven filling of the orbitals or slight distortion can give a site a gradient or an asymmetry that the structure's symmetry forbids. Where it makes a site's atoms differ, the largest is given. An NQR line leaves out the hyperfine field of that order, which would split it."], "caution": "Some of these results are doubtful; see the notes after them.", "structure": {"cell": {"a": 9.082, "b": 3.185, "c": 9.249, "beta": 111.62}, "sites": [["Ti", "2e", 0.0388, 0.25, 0.3911], ["Ti", "2e", 0.1145, 0.25, 0.9501], ["Ti", "2e", 0.3773, 0.25, 0.5342], ["Ti", "2e", 0.5738, 0.25, 0.9196], ["Ti", "2e", 0.713, 0.25, 0.2492], ["Ti", "2e", 0.7864, 0.25, 0.7415], ["C", "2e", 0.0444, 0.25, 0.1599], ["C", "2e", 0.3369, 0.25, 0.9131], ["C", "2e", 0.8082, 0.25, 0.511], ["P", "2e", 0.4361, 0.25, 0.2875]], "relaxed_in": "r²SCAN", "starting_structure": "a calculated one from the Alexandria database"}, "values": {"sites": {"Ti1": {"Vzz_1e21_V_per_m2": -1.66, "asymmetry": 0.55, "Vzz_axis": "along b", "isotope": "49Ti", "quadrupole_coupling_size_MHz": 9.93, "highest_NQR_line_MHz": 2.06}, "Ti2": {"Vzz_1e21_V_per_m2": 3.86, "asymmetry": 0.29, "Vzz_axis": "at 66° to its shortest bond (to C)", "isotope": "49Ti", "quadrupole_coupling_size_MHz": 23.1, "highest_NQR_line_MHz": 4.9}, "Ti3": {"Vzz_1e21_V_per_m2": 1.47, "asymmetry": 0.56, "Vzz_axis": "at 81° to its shortest bond (to C)", "isotope": "49Ti", "quadrupole_coupling_size_MHz": 8.77, "highest_NQR_line_MHz": 1.82}, "Ti4": {"Vzz_1e21_V_per_m2": -1.37, "asymmetry": 0.02, "Vzz_axis": "at 20° to its shortest bond (to C)", "isotope": "49Ti", "quadrupole_coupling_size_MHz": 8.19, "highest_NQR_line_MHz": 1.76}, "Ti5": {"Vzz_1e21_V_per_m2": 5.93, "asymmetry": 0.59, "Vzz_axis": "along a", "isotope": "49Ti", "quadrupole_coupling_size_MHz": 35.4, "highest_NQR_line_MHz": 7.31}, "Ti6": {"Vzz_1e21_V_per_m2": 0.92, "asymmetry": 0.68, "Vzz_axis": "at 48° to its shortest bond (to C)", "isotope": "49Ti", "quadrupole_coupling_size_MHz": 5.51, "highest_NQR_line_MHz": 1.12}, "C1": {"Vzz_1e21_V_per_m2": 0.75, "asymmetry": 0.42}, "C2": {"Vzz_1e21_V_per_m2": -0.41, "asymmetry": 0.9}, "C3": {"Vzz_1e21_V_per_m2": 1.13, "asymmetry": 0.07}, "P": {"Vzz_1e21_V_per_m2": -1.74, "asymmetry": 0.97}}}, "ground_state": {"method": "r²SCAN", "program": "dft", "energy_above_hull_meV_per_atom": 103, "magnetic_order": "antiferromagnetic"}, "notes_on_the_results": {"notes": ["At C1, C2, C3 and P, a coarser mesh of k-points may change the gradient by up to a quarter, or by 0.04 × 10²¹ V/m² where it is small.", "Where the asymmetry is near 1, Vzz's sign and axis say little.", "The remaining notes are on the crystal's structure and ground state.", "Only some starts reach its moments, and DFT often gives such a metal moments that the real one lacks, so this one's may not be real."]}, "run_times": {"this_property": ["r²SCAN single point with electric field gradients, 2 runs (40 atoms, spin-polarised): 3.0 min (140 k-points) and 3.6 min (210 k-points) on 16 vCPUs (Intel Xeon)."]}}